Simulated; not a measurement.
{"formula": "BaPtZn3", "space_group": "Cmcm", "property": "relaxed structure and formation energy", "method": {"name": "r²SCAN", "program": "dft", "known_error": "On alloys and other crystals with few anions or none in our tests, it missed measured formation enthalpies by 0.05 eV per atom and volumes by 1.5% on average. Its competing phases and elements may have used any of our builds. Put on one zero, their energies agreed within 0.13 meV per atom in nine of ten, but about one magnetic run in fifty ended in another state."}, "notes": ["A learned potential took the relaxation's first steps, and DFT finished it. No distortion of lower symmetry was looked for, except any that an order of spins or orbitals brings, so the crystal may be unstable against one.", "The values with spin–orbit coupling rest on a further run, with no atom moved. All the others leave it out.", "The hull is built from a list of measured and predicted phases of these elements, in the same method. Most of those were relaxed by a learned potential and then loosely by DFT, which in a few left the potential's cell as it was.", "In our tests the cohesive energies of 22 transition metals missed by 0.4 eV per atom on average, and a compound carries its elements' errors in proportion.", "The states at the Fermi level are averaged over about 0.1 eV.", "A label such as Zn1 counts that element's sites, in the structure's order.", "The formation energy is relative to bcc Ba, fcc Pt and hcp Zn."], "structure": {"cell": {"a": 4.345, "b": 17.111, "c": 5.975}, "sites": [["Ba", "4c", 0, 0.0761, 0.25], ["Pt", "4c", 0, 0.828, 0.25], ["Zn", "4c", 0, 0.4155, 0.25], ["Zn", "8f", 0, 0.2886, 0.0204]], "relaxed_in": "r²SCAN", "before_relaxation": {"source": "a calculated one from the Alexandria database", "space_group": "Cmcm", "cell": {"a": 4.324, "b": 17.898, "c": 5.845}, "sites": [["Ba", "4c", 0, 0.0745, 0.25], ["Pt", "4c", 0, 0.8292, 0.25], ["Zn", "4c", 0, 0.4178, 0.25], ["Zn", "8f", 0, 0.2919, 0.0035]]}}, "values": {"formation_energy_eV_per_atom": -0.481, "energy_above_hull_meV_per_atom": 37, "cohesive_energy_eV_per_atom": 2.91, "band_gap_eV": 0.0, "states_at_fermi_level_per_eV_per_atom": 0.43, "unenhanced_sommerfeld_coefficient_mJ_per_K2_per_mol_of_atoms": 1.02, "density_g_per_cm3": 7.9, "volume_Å3_per_atom": 22.21, "magnetic_order": "none", "formation_energy_with_spin_orbit_eV_per_atom": -0.471, "band_gap_with_spin_orbit_eV": 0.0, "states_at_fermi_level_with_spin_orbit_per_eV_per_atom": 0.43, "dimensions_of_bonding": 3, "is_polar": false, "nearest_neighbours_Å": {"Zn–Zn": 2.55, "Pt–Zn": 2.57, "Ba–Pt": 3.41}, "neighbours": {"Ba": "2 Pt at 3.41 Å, 12 Zn at 3.50 to 3.89 Å and 2 Ba at 3.96 Å", "Pt": "8 Zn (2 at 2.57, 2 at 2.64 and 4 at 2.66 Å) and 2 Ba at 3.41 Å", "Zn1": "2 Zn at 2.57 Å, 2 Pt at 2.64 Å and 6 Ba (2 at 3.50 and 4 at 3.70 Å)", "Zn2": "5 Zn (4 at 2.55 to 2.74 and 1 at 3.23 Å), 3 Pt (1 at 2.57 and 2 at 2.66 Å) and 2 Ba at 3.56 Å"}, "lowest_mixture_of_other_formulas": [{"formula": "BaPtZn2", "space_group": "Cmcm", "share_of_atoms": 0.64, "formation_energy_eV_per_atom": -0.602, "structure_is_by_analogy": true}, {"formula": "BaPt2Zn9", "space_group": "I4_1/amd", "share_of_atoms": 0.24, "formation_energy_eV_per_atom": -0.422, "structure_is_from": "Alexandria"}, {"formula": "BaZn5", "space_group": "Cmcm", "share_of_atoms": 0.12, "formation_energy_eV_per_atom": -0.26, "structure_is_from": "the Materials Project"}], "energy_above_that_mixture_meV_per_atom": 37}, "notes_on_the_results": {"notes": ["Another structure of this formula, one from OQMD in space group Imma, lies 36 meV per atom below the crystal. That structure has a formation energy of −0.517 eV per atom and 22.4 Å³ per atom, and is listed with 10 atoms in its primitive cell. On its own mesh of k-points, that structure's gap is zero in r²SCAN.", "No lower state came from starting with parallel spins."]}, "run_times": {"relaxation_and_ground_state": ["The learned potential PET-MAD, first guess at the structure, which DFT may not use (10 atoms): 10 s on 4 vCPUs (AMD EPYC).", "r²SCAN single point, 5 runs (10 atoms): from 11 s (162 k-points, light settings) to 29 s (48 k-points, spin-polarised) on 4 vCPUs (Intel Xeon), summing to 1.9 min.", "r²SCAN relaxation (10 atoms, 216 k-points, 7 steps): 14 s on 16 vCPUs (AMD EPYC).", "r²SCAN single point with band energies (10 atoms, 216 k-points, bands at 190 k-points): 13 s on 16 vCPUs (Intel Xeon).", "r²SCAN single point with density of states (10 atoms, 135 k-points, 1,080-point k-mesh for the density of states): 15 s on 16 vCPUs (Intel Xeon).", "r²SCAN+SOC single point with density of states (10 atoms, 135 k-points, 1,080-point k-mesh for the density of states): 54 s on 16 vCPUs (Intel Xeon).", "Together these used 34 vCPU-minutes."]}}